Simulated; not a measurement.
{"formula": "Al5As3S3", "space_group": "Pmm2", "property": "point defect", "of": {"defect": "Mg on Al's site", "site": ["Al", "2g", 0, 0.3462, 0.0311]}, "method": {"name": "r²SCAN supercell at one k-point, searched from several starting structures in PBEsol, corrected for its size, and set against HSE06's band edges", "program": "VASP 6.6.1, with our DFT code for the band edges and the permittivity, and pydefect 0.10.1 for the correction", "known_error": "Twenty-four acceptors' levels were 0.26 eV from measured ones on average, and mostly too deep, and localised holes were up to 0.8 eV too deep; formation energies were 0.5 eV off for Schottky and Frenkel pairs, nearly all in halides, and a like calculation of neutral oxygen vacancies was 0.8 eV off."}, "notes": ["Charges from +1 to −1 were calculated, in a supercell of 55 atoms whose images lie 9.6 Å apart. There, at one mean-value k-point, away from Γ, VASP relaxed twelve defect structures with PBEsol, and then, with r²SCAN, the best at each charge that the defect held. A relaxation stops, often at its first step in the second functional, once it is predicted to gain under 4 meV more in the first or 8 meV in the second, and that gain is counted. One that runs out of steps may have up to 50 meV left. The size correction (after Kumagai and Oba) uses a static permittivity of 8.0 to 9.6 by axis. Of three sites it is on the one that is lowest at a charge of −1, by 0.30 and 0.46 eV in PBEsol. Its other charges were started only there, and on another site its levels may differ.", "Only the nearest neighbours are listed, so longer bonds may be left out.", "The remaining notes are on the crystal's structure and ground state.", "The gap in r²SCAN is typically 20 to 30% too narrow, by our tests."], "caution": "Some of these results are doubtful; see the notes after them.", "structure": {"cell": {"a": 3.878, "b": 11.617, "c": 5.583}, "sites": [["Al", "1a", 0, 0, 0], ["Al", "2g", 0, 0.3462, 0.0311], ["Al", "2h", 0.5, 0.1755, 0.5045], ["As", "1c", 0.5, 0, 0.2621], ["As", "2g", 0, 0.178, 0.7641], ["S", "1b", 0, 0.5, 0.8066], ["S", "2h", 0.5, 0.3367, 0.2687]], "relaxed_in": "r²SCAN", "starting_structure": "a calculated one, made by putting other elements into a structure from the Materials Project or the Crystallography Open Database and relaxing it with the learned potential PET-OMat"}, "values": {"host_band_gap_eV": 2.31, "stable_charges": [0, -1], "further_charges_may_be_stable": true, "transition_levels": [{"charges": "0/-1", "above_valence_band_eV": 0.71, "below_conduction_band_eV": 1.59, "kind": "hole localised at the defect"}], "formation_energy_with_fermi_level_at_valence_band_top_eV": {"0": 1.36, "-1": 2.07}, "formation_energy_with_fermi_level_in_mid_gap_eV": 0.92, "growth_for_these_energies": {"favours_the_defect": "most", "chemical_potentials_from_elements_at_0_K_eV": {"Mg": -2.35, "Al": -1.25}, "in_equilibrium_with": ["the phases into which the crystal would decompose, in its place", "elemental As", "solid AlAs from the Materials Project", "solid Al₂S₃ from the Materials Project", "solid MgAl₂S₄ from the Materials Project"]}, "unpaired_electrons": {"0": 1, "-1": 0}, "capture_of_a_carrier": {"charge_before": 0, "captures": "electron", "zero_phonon_line_eV": 1.59, "relaxation_energy_eV": 0.66, "mean_phonon_energy_meV": 38, "huang_rhys_factor": 17.4, "classical_barrier_to_nonradiative_capture_eV": 0.33, "emission_peak_if_radiative_eV": 0.94, "emission_width_at_300_K_eV": 0.47}}, "ground_state": {"method": "r²SCAN", "program": "our DFT code", "energy_above_hull_meV_per_atom": 25, "magnetic_order": "none"}, "notes_on_the_results": {"notes": ["Aligned by the mean electrostatic potential, HSE06's valence-band top lies 0.27 eV below r²SCAN's, and its conduction-band bottom 0.07 eV above r²SCAN's, whose gap is 1.97 eV with the supercell's settings. Unless it is said below, a deep level stays put while those edges move, so its depth changes by that edge's shift.", "At the level (0/−1) the hole is localised on a pair of S that were 3.94 Å apart. Its energy is taken from the orbital that it empties, in the distorted cell with that orbital filled, since r²SCAN would spread it out, and moves with the valence-band top from r²SCAN to HSE06. It isn't known whether the defect can turn positive, since no starting structure put a second hole into the first one's distortion.", "At a charge of −1, it has 3 S at 2.33 to 2.51 Å and 1 As at 2.60 Å, where Al had 3 S at 2.18 to 2.35 Å and 1 As at 2.46 Å. At a charge of 0 the defect has the localised hole. It is shared by two S, which close from 3.94 to 3.15 Å and hold 60% and 30% of its orbital.", "These energies put the crystal 25 meV per atom above its competing phases of other formulas, which is within the functional's error, so it is taken as level with them, which narrows the chemical potentials' range or fixes them.", "At a charge of 0 the defect can capture an electron from the conduction-band bottom, which frees 1.59 eV. The atoms then move, by 4.0 amu^½ Å in mass-weighted distance, and give 0.66 eV to phonons, so the emission peaks at 0.94 eV. Of that relaxation, 0.10 eV is the correction for the cell's size, mostly for the ions' polarisation beyond it. The motion and its forces are only those within the cell. By the forces that set off that motion, the phonons' mean energy is 38 meV, and so the Huang–Rhys factor is 17. That makes the band 0.37 eV wide at half its height in the cold, and 0.47 eV at 300 K. The two states' parabolas cross 0.33 eV up, which is the classical barrier to capture without light. Any error in HSE06's gap passes into these energies. Stiff modes rule the phonons' mean energy, so the Huang–Rhys factor is a lower bound. In our tests in GaN, this method's emission peaks were 0.15 to 0.9 eV too low.", "With the Fermi level at the valence-band top, the formation energy is 3.13 eV at a charge of +1. By these runs that charge is never stable, and in a larger cell the defect may not keep it.", "With the Fermi level less than 0.23 eV below the conduction-band bottom its energy is below zero, so it would form until it had pushed the Fermi level back."]}, "run_times": {"this_property": ["Our DFT code, r²SCAN single point (11 atoms, 32 k-points): 7 s on 4 vCPUs (AMD EPYC).", "Our DFT code, HSE06 single point with band energies (11 atoms, 32 k-points, bands at 4 k-points): 83 s on 16 vCPUs (AMD EPYC).", "Our DFT code, r²SCAN single point with band energies (11 atoms, 72 k-points, bands at 4 k-points): 14 s on 4 vCPUs (AMD EPYC).", "Our DFT code, r²SCAN DFPT Γ-point phonons, permittivity and Born charges with their ground state (11 atoms, 64 k-points, further k-points of its own for the field's response): 47 s on 16 vCPUs (AMD EPYC).", "pydefect, finite-size charge corrections, 19 runs: 2 to 3 s each on 4 vCPUs, summing to 41 s.", "Its runs, timed or not, include those on the perfect crystal, and any on an element, but not those behind its hull of competing phases."]}}